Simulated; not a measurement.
{"formula": "NiF2", "space_group": "P4_2/mnm", "property": "sound speeds, the Debye temperature, and rough estimates of the thermal conductivity", "method": {"name": "Christoffel's equation for sound, starting from the crystal as relaxed in revPBE", "program": "dft", "run_in": "revPBE", "by_quantity": ["Debye temperature, longitudinal speed of sound, transverse speed of sound: revPBE, from the elastic constants"], "in_general": "The elastic constants, from strained cells in the ground state's own method, give the speeds and the Debye temperature. Cahill's model gives the conductivity of a glass, and Slack's formula a rough one for the crystal, with no scattering calculated and the anharmonicity guessed from Poisson's ratio. In our test on 51 measured crystals, with r²SCAN's elastic constants, Slack's was typically off by a factor of 2.6, either way. The ground state's own program gives the stresses. Our own scripts fit the elastic constants to them, and apply the published formulas."}, "structure": {"cell": {"a": 4.787, "c": 3.125}, "sites": [["Ni", "2a", 0, 0, 0], ["F", "4f", 0.3039, 0.3039, 0]], "relaxed_in": "revPBE", "starting_structure": "a measured one from the Crystallography Open Database"}, "values": {"longitudinal_sound_speed_of_a_polycrystal_in_km/s": 5.72, "shear_sound_speed_of_a_polycrystal_in_km/s": 2.97, "Debye_mean_of_the_sound_speeds_in_km/s": 3.26, "highest_sound_speed_in_any_direction_in_km/s": 6.33, "lowest_sound_speed_in_any_direction_in_km/s": 2.05, "acoustic_impedance_of_a_polycrystal_in_MRayl": 25.6, "Debye_temperature_from_the_elastic_constants_in_K": 425, "least_lattice_thermal_conductivity_at_300_K_by_Cahill's_model_in_W/(m_K)": 1.07, "lattice_thermal_conductivity_at_300_K_by_Slack's_formula_in_W/(m_K)": 5.0}, "notes_on_the_results": {"notes": ["Sound, from the elastic constants by the DFT code's revPBE: in a polycrystal 5.72 km/s lengthwise and 2.97 in shear, from a bulk modulus of 94.2 GPa, a shear modulus of 39.4 GPa and a density of 4.48 g/cm³. Its acoustic impedance is 25.6 MRayl.", "The three waves' speeds in km/s are 5.12, 4.13 and 2.91 along a; 6.33, 2.91 and 2.91 along c. Over all directions they range from 2.05 to 6.33.", "Debye temperature: 425 K, from a mean speed of 3.26 km/s, which is over the single crystal's directions and weights the slowest waves most.", "Cahill's model gives 1.07 W/(m K) at 300 K for the conductivity that its lattice would have as a glass, which is roughly the least that it could have.", "Slack's formula gives 5 W/(m K) at 300 K, for 6 atoms in the primitive cell and a Grüneisen parameter of 1.88, which is only guessed from Poisson's ratio, 0.32. No scattering of phonons was calculated."]}, "run_times": {"this_calculation": ["revPBE relaxation in a fixed cell for the elastic constants, 2 runs (6 atoms, 250 k-points, spin-polarised): 9 s (3 steps) and 10 s (4 steps) on 16 vCPUs (AMD EPYC).", "revPBE relaxation in a fixed cell for the elastic constants, 3 runs (6 atoms, 250 k-points, spin-polarised): from 6 s (1 step) to 30 s (4 steps) on 4 vCPUs (AMD EPYC), summing to 47 s.", "Together these used 8.2 vCPU-minutes."]}}